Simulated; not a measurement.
{"formula": "As2Se3", "space_group": "P-31c", "property": "relaxed structure and formation energy", "method": {"name": "r²SCAN+rVV10", "program": "dft", "known_error": "On compounds with a large volume per atom in our tests, it missed measured formation enthalpies by 0.06 eV per atom and volumes by 1.7% on average. Its competing phases and elements may have used one too. Put on one zero, their energies agreed within 0.13 meV per atom in nine of ten, but about one magnetic run in fifty ended in another state."}, "notes": ["A learned potential took the relaxation's first steps, and DFT finished it. No distortion of lower symmetry was looked for, except any that an order of spins or orbitals brings, so the crystal may be unstable against one.", "The hull is built from a list of measured and predicted phases of these elements, in the same method. Most of those were relaxed by a learned potential and then loosely by DFT, which in a few left the potential's cell as it was.", "The states at the Fermi level are averaged over about 0.1 eV.", "A label such as As1 counts that element's sites, in the structure's order.", "The formation energy is relative to grey As and trigonal Se."], "structure": {"cell": {"a": 6.544, "c": 13.084}, "sites": [["As", "2b", 0, 0, 0], ["As", "2c", "1/3", "2/3", 0.25], ["As", "4f", "1/3", "2/3", 0.4983], ["Se", "12i", 0.0201, 0.341, 0.1216]], "relaxed_in": "r²SCAN+rVV10", "before_relaxation": {"source": "a calculated one from the Open Quantum Materials Database", "space_group": "P-31c", "cell": {"a": 6.634, "c": 13.175}, "sites": [["As", "2b", 0, 0, 0], ["As", "2c", "1/3", "2/3", 0.25], ["As", "4f", "1/3", "2/3", 0.5003], ["Se", "12i", 0.0228, 0.3428, 0.1203]]}}, "values": {"formation_energy_eV_per_atom": -0.017, "energy_above_hull_meV_per_atom": 120, "cohesive_energy_eV_per_atom": 2.86, "band_gap_eV": 0.0, "states_at_fermi_level_per_eV_per_atom": 0.02, "unenhanced_sommerfeld_coefficient_mJ_per_K2_per_mol_of_atoms": 0.06, "density_g_per_cm3": 5.29, "volume_Å3_per_atom": 24.26, "magnetic_order": "none", "dimensions_of_bonding": 3, "is_polar": false, "nearest_neighbours_Å": {"As–Se": 2.61}, "neighbours": {"As1": "6 Se at 2.69 Å [AsSe₆ octahedron]", "As2": "6 Se at 2.68 Å [AsSe₆ octahedron, angles 85 to 97°]", "As3": "6 Se (3 at 2.61 and 3 at 2.80 Å) [AsSe₆ octahedron]", "Se": "4 As at 2.61 to 2.80 Å"}, "lowest_mixture_of_other_formulas": [{"formula": "AsSe2", "space_group": "C2", "share_of_atoms": 0.6, "formation_energy_eV_per_atom": -0.099, "structure_is_from": "Alexandria"}, {"formula": "As4Se4", "space_group": "P2_1/c", "share_of_atoms": 0.4, "formation_energy_eV_per_atom": -0.108, "structure_is_from": "the Materials Project"}], "energy_above_that_mixture_meV_per_atom": 86}, "measured": ["Measured on As2Se3 (phase not stated): cohesive energy 2.93 eV per atom (heats of formation).", "Measured on As2Se3 (amorphous): density 4.62 g/cm³ (290 K).", "Measured on As2Se3 (amorphous, glass): density 4.69 g/cm³.", "Measured on As2Se3 (amorphous, glass): density 4.64 g/cm³.", "Measured on As2Se3 (P21/c): formation enthalpy -85.9 kJ/mol (at 298 K, by fluorine combustion calorimetry).", "Measured on As2Se3 (phase not stated): formation enthalpy -102.51 kJ/mol, or -0.21249 eV/atom (single crystal, 298.15 K).", "Measured on As2Se3 (phase not stated): formation enthalpy -102.6 kJ/mol.", "Measured on As2Se3 (amorphous): optical gap 1.8 eV (approximate).", "Measured on As2Se3 (amorphous): optical gap 1.7 eV (optical absorption edge).", "Measured on As2Se3 (amorphous): optical gap 1.76 eV (298 K, Tauc gap).", "Measured on As2Se3 (P21/c): volume 25.62 Å³/atom (diffraction)."], "notes_on_the_results": {"notes": ["Through its 6 Se, As1 shares edges with 6 As, and corners with 6 As (As–Se–As 137°). Through its 6 Se, As2 shares faces with 2 As, and corners with 12 As (As–Se–As 132 to 137°). Through its 6 Se, As3 shares a face with 1 As, edges with 6 As, and corners with 3 As (As–Se–As 132°).", "The crystal lies 120 meV per atom above another structure of this formula, a measured one (COD 9011471) in space group P2_1/c, whose strongest bonds, judged by their lengths, form layers. That structure has a formation energy of −0.137 eV per atom and 26.1 Å³ per atom, and is listed with 20 atoms in its primitive cell. On its own mesh of k-points, that structure's gap is 1.6 eV in r²SCAN+rVV10.", "No moments survive from a start with parallel spins.", "It has no gap, as the valence and conduction bands overlap, by at least 0.31 eV."]}, "run_times": {"relaxation_and_ground_state": ["The learned potential PET-MAD, first guess at the structure, which DFT may not use (20 atoms): 16 s on 4 vCPUs (AMD EPYC).", "r²SCAN+rVV10 single point, 2 runs (20 atoms): 18 s (75 k-points, light settings) and 24 s (32 k-points, spin-polarised) on 4 vCPUs (AMD EPYC).", "r²SCAN+rVV10 single point, 2 runs (20 atoms): 12 s (75 k-points, spin-polarised, light settings) and 17 s (256 k-points) on 16 vCPUs (AMD EPYC).", "r²SCAN+rVV10 relaxation (20 atoms, 108 k-points, 8 steps): 27 s on 16 vCPUs (AMD EPYC).", "r²SCAN+rVV10 single point with band energies, 3 runs (20 atoms, 108 k-points): from 12 s (bands at 6 k-points) to 26 s (bands at 69 k-points) on 16 vCPUs (AMD EPYC), summing to 51 s.", "Together these used 32 vCPU-minutes."]}}